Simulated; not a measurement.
{"formula": "Hf2CrIn", "space_group": "P4/mmm", "property": "optical response and colour of a metal", "method": {"name": "r²SCAN", "program": "dft", "known_error": "In our tests on 21 metals, its reflectance near 633 nm missed the measured one by 4 percentage points in the median, but by 19 to 28 in copper, TiN and AuAl₂, and in an earlier test by 38 in VN."}, "notes": ["The spectrum is that of independent particles, without local fields or spin–orbit coupling. The free electrons' damping isn't calculated, but taken as 0.1 eV. The transitions between bands are smeared by 0.1 eV, and their lifetimes, which would smooth peaks and dips, are left out.", "A reflectance is a flat surface's at normal incidence, and the colour is that of its mirror reflection in daylight. They and ε are means over polarisations. The film is free-standing and has that mean ε, and the sunlight is AM1.5G. The sphere is far smaller than the wavelength, and a value for a range is a mean over photon energy.", "These are the figures of the magnetic order that is given, and can change much with that order. The plasma energy and colour can be far off if the moments are false.", "The lowest plasmon is taken as the first energy at which ε₁ rises through zero with an ε₂ under 2, or under 5 if that zero is sharp. The strongest peak of energy loss can lie far higher. Over 8 eV ε₁ often grazes zero, so the plasmon can be many eV wide, and another zero could have counted. Its energy hasn't been tested against measurement.", "The remaining notes are on the crystal's structure and ground state.", "r²SCAN puts the magnetic metals Cr, Fe and Co too low in energy beside many of their compounds, so one that has been made can seem unstable, most of all where that element is among its competing phases.", "r²SCAN can give a metal moments that are too large, or that the real one lacks, and can choose the wrong order."], "structure": {"cell": {"a": 3.327, "c": 6.877}, "sites": [["Hf", "2g", 0, 0, 0.2163], ["Cr", "1c", 0.5, 0.5, 0], ["In", "1d", 0.5, 0.5, 0.5]], "relaxed_in": "r²SCAN", "starting_structure": "a calculated one from the Alexandria database"}, "values": {"unscreened_plasma_energy_of_free_electrons_eV": 3.2, "least_unscreened_plasma_energy_over_polarisations_eV": 1.9, "polarisation_of_plasmon_and_onset": "across c", "lowest_plasmon_eV": 15.68, "interband_onset_eV": null, "reflectance_percent": {"450 nm": 58, "550 nm": 50, "633 nm": 52, "650 nm": 52}, "permittivity_at_633_nm": {"ε1": 15, "ε2": 24}, "interband_ε2": {"0.5 eV": 35, "0.75 eV": 22, "1 eV": 18, "1.25 eV": 17, "1.5 eV": 17, "2 eV": 24, "3 eV": 25, "5 eV": 11}, "colour_CIELAB": {"L*": 77, "a*": 4, "b*": -6, "C*": 7}, "sunlight_absorbed_by_an_opaque_piece_percent": 48, "daylight_through_a_10_nm_film_percent": 18, "width_of_hyperbolic_range_eV": 0.0, "absorption_of_a_small_sphere_in_water_um2_per_um3": {"400 to 700 nm": 8.0, "700 to 1350 nm": 4.0}, "mean_interband_ε2_from_800_to_2500_nm": 20}, "ground_state": {"method": "r²SCAN", "program": "dft", "energy_above_hull_meV_per_atom": 104, "magnetic_order": "antiferromagnetic"}, "notes_on_the_results": {"notes": ["The free electrons' plasma energy is 3.20 eV (3.7 across c and 1.9 along c). The plasmon is given for light polarised across c, where the crystal conducts best. That polarisation's ε₁ first rises through zero at 0.69 eV, but with an ε₂ of 31 that is too damped to count as a plasmon. The lowest zero that is sharp, or has little loss, is the plasmon at 15.68 eV.", "Up to 8 eV, the mean ε₂ of the transitions between bands has a local peak of 31 at 2.8 eV. For light polarised across c, the ε₂ of the transitions between bands is already over 1 at 0.3 eV, the lowest energy that is looked at, so no onset is given. A clear window, in which it stays under 1 just above the plasmon, is looked for only where the plasmon lies under 5 eV.", "At 633 nm, depending on the polarisation, it reflects 51% across c and 54% along c, a contrast of 3 points.", "The absorption of a small sphere of it in water has no strong, clear peak between 0.5 and 5 eV, but rises to 48 μm² per μm³ by 5 eV. The sphere's plasmon needs ε₁ near −3.5 and a small ε₂.", "From 0.3 eV, the lowest energy that is looked at, to 0.38 eV, ε₁ is negative for one polarisation and positive for another, and that is the widest of several such stretches. But to count as hyperbolic it has to be larger in size than ε₂ in both, and no such range is 0.05 eV wide. Within that stretch it comes nearest at 0.30 eV, where ε is −93 + 73i across c and 38 + 102i along c."]}, "run_times": {"this_property": ["r²SCAN single point with independent-particle optics (8 atoms, 576 k-points, 288-point k-mesh for the optics, 155 bands, k·p interpolation between the k-points, spin-polarised): 3.2 min on 4 vCPUs (Intel Xeon)."]}}